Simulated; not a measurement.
{"formula": "TiRh", "space_group": "P4/mmm", "property": "relaxed structure and ground state", "method": {"name": "r²SCAN", "program": "dft", "in_general": "The crystal is relaxed with density functional theory in a plane-wave PAW code, using r²SCAN, a meta-GGA functional, with spin. DFT starts from a learned potential's guess (PET-MAD or PET-OMat) where that lies near the starting structure, and from the starting structure too where the guess goes far. A few collinear magnetic orders are tried wherever a moment survives, and the relaxation keeps the starting symmetry unless such an order lowers it. All this is at 0 K, for perfectly ordered crystals, without zero-point energy, spin–orbit coupling, a Hubbard U or long-range dispersion forces."}, "values": {"volume_Å3_per_atom": 14.72, "density_g_per_cm3": 8.5, "formation_energy_eV_per_atom": -0.79, "cohesive_energy_eV_per_atom": 5.85, "band_gap_eV": 0.0, "magnetic_order": "antiferromagnetic", "net_spin_moment_μB_per_formula_unit": 0.0, "largest_atomic_spin_moment_μB": 0.28}, "structure": {"cell": {"a": 2.945, "c": 3.395}, "sites": [["Ti", "1a", 0, 0, 0], ["Rh", "1d", 0.5, 0.5, 0.5]], "relaxed_in": "r²SCAN", "starting_structure": "a calculated one from the Materials Project", "before_relaxation": {"space_group": "P4/mmm", "cell": {"a": 2.941, "c": 3.411}, "sites": [["Ti", "1a", 0, 0, 0], ["Rh", "1d", 0.5, 0.5, 0.5]]}}, "notes_on_the_results": {"notes": ["Relaxed TiRh: space group P4/mmm, 2 atoms in the primitive cell, 14.72 Å³ per atom, 8.50 g/cm³", "Neighbours: Ti has 8 Rh at 2.69 Å and 6 Ti (4 at 2.94 and 2 at 3.40 Å). Rh has 8 Ti at 2.69 Å and 4 Rh at 2.94 Å [cuboctahedron].", "Formation energy: −0.790 eV per atom, from ω-Ti (space group P6/mmm, lower in r²SCAN than its usual form) and fcc Rh (space group Fm-3m).", "Magnetism: undecided, since the lowest states are too close to rank with confidence. The results here are for one of them, which is antiferromagnetic, with no net moment. Spins are parallel out to 2.94 Å, and opposed in all of the Ti–Ti pairs at 3.40 Å and in none at 4.16 Å. The spins form alternating (001) layers, 3.4 Å apart. The moments within atomic spheres, whose radii are about 0.4 of each atom's shortest bond and so grow with it, are Ti ±0.28 μB. DFT often gives a metal weak moments that the real one lacks, so these may not be real.", "This is the lowest state found from seven collinear starts. On the structure relaxed from parallel spins, rougher runs with fewer k-points give the states these energies in meV per Ti, by the share of Ti–Ti pairs that are opposed: this order (all at 3.39 Å), −2.2; no moments, 0. With each relaxed and with the full k-points, this state lies 2.3 meV per Ti below the state without moments.", "Band gap (r²SCAN): none, so it is a metal. The density of states at the Fermi level, averaged over about 0.1 eV, is 1.12 per eV per atom."]}, "run_times": {"this_calculation": ["r²SCAN single point, 10 runs: from 3 s (2 atoms, 288 k-points, spin-polarised) to 13 s (4 atoms, 968 k-points, spin-polarised, light settings) on 4 vCPUs, summing to 64 s.", "r²SCAN relaxation, 3 runs (5 steps): from 8 s (2 atoms, 2,880 k-points) to 33 s (4 atoms, 3,388 k-points, spin-polarised) on 4 vCPUs, summing to 54 s.", "r²SCAN relaxation, 2 runs (2 atoms, 6,776 k-points, spin-polarised, 4 steps): 9 to 13 s each on 16 vCPUs (Intel Xeon).", "r²SCAN single point with band energies (4 atoms, 3,388 k-points, bands at 325 k-points, spin-polarised): 25 s on 4 vCPUs (Intel Xeon 6975P-C).", "Together these used 15 vCPU-minutes."]}}